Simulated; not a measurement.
{"formula": "YZr3", "space_group": "P-6m2", "property": "relaxed structure and formation energy", "method": {"name": "r²SCAN", "program": "dft", "known_error": "On alloys and other crystals with few anions or none in our tests, it missed measured formation enthalpies by 0.05 eV per atom and volumes by 1.5% on average. Its competing phases and elements may have used any of our builds. Put on one zero, their energies agreed within 0.13 meV per atom in nine of ten, but about one magnetic run in fifty ended in another state."}, "notes": ["A learned potential took the relaxation's first steps, and DFT finished it. No distortion of lower symmetry was looked for, except any that an order of spins or orbitals brings, so the crystal may be unstable against one.", "In our tests the cohesive energies of 22 transition metals missed by 0.4 eV per atom on average, and a compound carries its elements' errors in proportion.", "The states at the Fermi level are averaged over about 0.1 eV.", "A label such as Zr1 counts that element's sites, in the structure's order.", "The formation energy is relative to hcp Y (ferromagnetic in r²SCAN, unlike the real metal; the moments lower that metal by about 40 meV per Y atom) and ω-Zr (lower in r²SCAN than its usual form)."], "values": {"formation_energy_eV_per_atom": 0.087, "energy_above_hull_meV_per_atom": 87, "cohesive_energy_eV_per_atom": 5.21, "band_gap_eV": 0.0, "states_at_fermi_level_per_eV_per_atom": 0.96, "unenhanced_sommerfeld_coefficient_mJ_per_K2_per_mol_of_atoms": 2.26, "density_g_per_cm3": 5.92, "volume_Å3_per_atom": 25.41, "magnetic_order": "antiferromagnetic", "kind_of_order_is_decided_in_this_method": false, "net_moment_μB_per_formula_unit": 0.0, "dimensions_of_bonding": 3, "is_polar": false, "nearest_neighbours_Å": {"Zr–Zr": 3.15, "Y–Y": 3.33}, "neighbours": {"Y": "6 Y at 3.33 Å and 6 Zr at 3.39 Å [anticuboctahedron]", "Zr1": "12 Zr (6 at 3.15 and 6 at 3.33 Å) [anticuboctahedron]", "Zr2": "9 Zr (3 at 3.15 and 6 at 3.33 Å) and 3 Y at 3.39 Å [anticuboctahedron]"}, "lowest_mixture_of_other_formulas": [{"formula": "Zr", "share_of_atoms": 0.75}, {"formula": "Y", "share_of_atoms": 0.25}], "energy_above_that_mixture_meV_per_atom": 87}, "structure": {"cell": {"a": 3.331, "c": 10.581}, "sites": [["Y", "1a", 0, 0, 0], ["Zr", "1b", 0, 0, 0.5], ["Zr", "2h", "1/3", "2/3", 0.2638]], "relaxed_in": "r²SCAN", "before_relaxation": {"source": "a calculated one from the Alexandria database", "space_group": "P-6m2", "cell": {"a": 3.313, "c": 10.585}, "sites": [["Y", "1a", 0, 0, 0], ["Zr", "1b", 0, 0, 0.5], ["Zr", "2h", "1/3", "2/3", 0.2622]]}}, "notes_on_the_results": {"notes": ["The hull is built from a list of measured and predicted phases of these elements, in the same method. Most of those were relaxed by a learned potential and then loosely by DFT, which in a few left the potential's cell as it was. Unlike the crystal, the competing phases and elements weren't searched for opposed orders of spins that no one atom holds, which could lower some of them.", "Another structure of this formula, one from OQMD in space group Pmmn, lies 10 meV per atom below the crystal. That structure has a formation energy of 0.077 eV per atom and 25.4 Å³ per atom, and is listed with 8 atoms in its primitive cell. On its own mesh of k-points, that structure's gap is zero in r²SCAN.", "The magnetic order is undecided, since the lowest states are too close to rank with confidence. Each spin is spread over several atoms or lies between them. The spin density's absolute value adds up to 0.36 μB per formula unit, and the moments within atomic spheres, without their signs, to 0.13. The state that counts as parallel spins has a net moment of 0.30 μB per formula unit, though part of that state's own spin density is opposed, so that its absolute value adds up to 0.39. DFT often gives a metal weak moments that the real one lacks, so this one's may not be real."]}, "run_times": {"relaxation_and_ground_state": ["The learned potential PET-MAD, first guess at the structure, which DFT may not use (4 atoms): 12 s on 4 vCPUs (AMD EPYC).", "r²SCAN single point, 9 runs: from 9 s (4 atoms, 432 k-points, light settings) to 74 s (8 atoms, 216 k-points, spin-polarised, light settings) on 4 vCPUs (Intel Xeon), summing to 4.6 min.", "r²SCAN relaxation (4 atoms, 484 k-points, 5 steps): 21 s on 4 vCPUs (Intel Xeon).", "r²SCAN relaxation, 2 runs (4 atoms, 2,800 k-points, 5 steps): 18 s and 21 s (spin-polarised) on 16 vCPUs.", "r²SCAN single point, 9 runs (spin-polarised): from 11 s (4 atoms, 192 k-points, light settings) to 8.6 min (8 atoms, 1,400 k-points) on 4 vCPUs (Intel Xeon), summing to 20 min.", "r²SCAN single point, 2 runs (8 atoms, 3,528 k-points, spin-polarised): 2.5 to 9.1 min each on 16 vCPUs (Intel Xeon).", "r²SCAN single point (8 atoms, 1,400 k-points, spin-polarised): 12 min on 4 vCPUs (Intel Xeon).", "r²SCAN single point with band energies (8 atoms, 1,400 k-points, bands at 222 k-points, spin-polarised): 6.0 min on 4 vCPUs (Intel Xeon).", "Together these used 6.1 vCPU-hours."]}}